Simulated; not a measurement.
{"material": "amorphous Si₅₁B₃₇P₁₂ oxide", "nominal_atomic_percent": {"B": 12.87, "O": 65.22, "P": 4.17, "Si": 17.74}, "how_its_cells_were_made": "The learned potential PET-MAD-S 1.6 cooled 6 melts of about 100 atoms (starting temperature 4200 to 4500 K) at 120 K/ps, with its pressure corrected to DFT's, to 45% of their starting temperature, and then to 300 K in a few ps. VASP, in r²SCAN+rVV10 without spin, then relaxed each glass's atoms and volume at 0 K. Springs kept the hot anions from pairing. So fast a quench leaves more disorder than a real glass has, and the composition may really crystallise or unmix.", "cell": "Number 5 of 6. One cell's values scatter about the glass's.", "atoms_in_the_cell": {"B": 14, "O": 67, "P": 4, "Si": 18}, "structure": {"method": "A learned potential's quench, last relaxed in r²SCAN+rVV10 by our DFT code.", "cubic_cell_side_angstrom": 11.235, "positions_angstrom": {"B": [[11.06, 8.25, 2.44], [2.24, 8.9, 2.18], [7.5, 10.76, 8.37], [2.71, 4.93, 0.89], [5.9, 10.69, 2.62], [3.72, 5.33, 9.88], [9.94, 0.74, 3.45], [2.61, 1.43, 11.07], [2.41, 9.72, 4.55], [8.23, 10.08, 3.56], [5.65, 6.92, 5.09], [3.99, 4.05, 2.83], [9.48, 8.34, 0.51], [1.3, 0.5, 3.57]], "O": [[9.19, 1.47, 2.39], [2.14, 8.23, 7.79], [9.6, 1.49, 4.8], [0.41, 3.46, 7.1], [10.18, 4.81, 2.94], [0.72, 6.02, 7.75], [9.12, 5.54, 0.58], [6.83, 5.8, 10.66], [4.9, 7.25, 1.43], [6.64, 3.06, 8.52], [5.78, 9.7, 1.67], [9.83, 8.67, 5.96], [0.92, 10.35, 9.91], [3.72, 5.0, 11.2], [0.15, 1.26, 8.54], [3.52, 0.87, 0.67], [10.1, 9.27, 11.02], [10.95, 8.09, 3.78], [7.06, 10.75, 3.37], [4.62, 6.16, 5.5], [4.29, 2.81, 2.23], [8.1, 3.59, 1.84], [5.36, 5.0, 2.57], [9.36, 2.95, 8.3], [2.93, 4.8, 2.21], [1.48, 10.71, 4.48], [10.54, 3.35, 0.79], [8.4, 7.48, 7.82], [7.42, 2.39, 3.89], [2.84, 6.24, 9.36], [7.93, 0.8, 8.6], [6.56, 10.23, 9.19], [4.26, 9.75, 8.08], [3.1, 9.43, 5.69], [0.95, 8.65, 1.8], [0.3, 3.64, 9.66], [0.64, 7.67, 9.83], [4.85, 8.85, 10.56], [4.62, 4.71, 9.07], [0.11, 5.23, 5.27], [1.39, 4.93, 0.43], [8.99, 3.92, 5.14], [1.99, 10.89, 7.57], [4.92, 3.82, 6.64], [2.57, 1.08, 9.74], [3.12, 9.1, 1.16], [9.08, 6.45, 4.69], [0.07, 0.93, 3.21], [7.24, 6.49, 1.88], [4.84, 0.25, 2.92], [2.39, 1.11, 3.04], [2.52, 4.85, 6.31], [10.31, 9.25, 8.42], [7.74, 2.18, 6.34], [8.31, 7.77, 0.01], [8.06, 10.05, 7.34], [6.55, 7.47, 5.94], [9.92, 7.92, 1.72], [6.76, 5.43, 7.6], [6.77, 1.49, 1.51], [8.23, 8.73, 3.84], [3.86, 3.95, 4.23], [2.7, 8.94, 3.46], [5.85, 7.73, 8.48], [9.47, 10.65, 3.57], [5.82, 7.21, 3.73], [1.69, 2.33, 0.32]], "P": [[8.48, 2.47, 5.04], [5.75, 6.42, 2.41], [7.81, 2.11, 2.3], [7.79, 6.34, 0.36]], "Si": [[1.41, 0.31, 8.92], [3.97, 4.67, 5.63], [9.95, 5.12, 4.51], [7.93, 2.27, 8.0], [9.54, 4.3, 1.56], [5.71, 4.27, 7.99], [6.89, 7.02, 7.49], [0.7, 3.55, 11.22], [0.96, 4.9, 6.61], [5.37, 9.14, 9.07], [10.97, 2.81, 8.41], [2.87, 9.57, 7.28], [11.13, 9.12, 9.79], [3.79, 1.3, 2.24], [9.5, 8.02, 4.54], [9.15, 8.86, 7.4], [4.67, 8.82, 0.91], [1.6, 7.01, 8.69]]}}, "density": {"method": "The volume that VASP's r²SCAN+rVV10 gave after the learned potential's quench.", "known_error": "It was 4% from the measured density (root mean square) in 45 oxide glasses and dense films.", "g_per_cm3": 2.17}, "thermal_conductivity": {"method": "Calculated by the harmonic theory of Allen and Feldman, in r²SCAN+rVV10 without spin, by our plane-wave PAW DFT code. That relaxed the cell's atoms again at its volume, to 0.003 eV/Å, and found its force constants by perturbation theory, at 500 eV and Γ. They were interpolated to 4×4×4 wavevectors, with the long-ranged forces of the Born charges. A mode's diffusivity sums its couplings to the others by the heat flux, and we gave that sum's delta function a Gaussian's standard deviation of 1.7 meV, which is four spacings of the lower half of the modes. The modes have Bose–Einstein statistics, and the structure is frozen at every temperature. Anharmonicity, the long free paths of sound waves, any electrons' heat and a film's interfaces are left out.", "known_error": "It usually reads low, and it failed its check on films. For about 55 bulk oxide glasses at room temperature, it gave a median 0.8 of the measured value, and 0.65 to 1.1 for eight in ten. About a quarter of those were measured as diffusivities, which we multiplied by our own heat capacities. For 19 oxide and nitride films the median was 0.8 too, but that range was 0.5 to 1.6, and it predicted the changes between one laboratory's films no better than assuming none. In–Zn and In–Ga–Zn oxides read 0.45 to 0.75, and no oxide of Hf or Zr could be checked. Other temperatures are nearly unchecked, and the cold values can be much lower still, as Si₃N₄'s was at 100 K.", "at_300_k_w_per_m_k": 0.853, "along_x_y_and_z_at_300_k_w_per_m_k": [0.897, 0.756, 0.906], "by_temperature_w_per_m_k": {"100 K": 0.426, "150 K": 0.584, "200 K": 0.7, "250 K": 0.786, "300 K": 0.853, "400 K": 0.949, "500 K": 1.01, "600 K": 1.06}}, "dielectric_response": {"method": "Perturbation theory in r²SCAN+rVV10 by our DFT code, on a shifted 2×2×2 mesh, with the ions' part from the harmonic modes at Γ. One soft mode can dominate that part in a cell.", "known_error": "These weren't themselves checked against measurements. In 356 oxide cells both constants were a median 2% above those of a method in VASP, whose static constant erred by about 25% against measured oxides. That one was 1.6 to 1.8 times too high for five of nine films with much La or Zr, and only 0.4 to 0.6 of the four highest measured constants, those of Nb₂O₅, SrTa₂O₆, LaLuO₃ and a bismuth borate.", "electronic_dielectric_constant": 2.18, "static_dielectric_constant": 3.93, "mean_born_charges_e": {"B": 2.35, "O": -1.59, "P": 3.41, "Si": 3.32}}, "run_times": ["r²SCAN+rVV10 relaxation, perturbation theory with a field and Allen–Feldman sums in our DFT code (103 atoms): 629 s on 16 vCPUs (AMD EPYC)."]}